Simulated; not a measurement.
{"formula": "Ba4As3", "space_group": "I-43d", "property": "relaxed structure and formation energy", "method": {"name": "r²SCAN+rVV10", "program": "dft", "known_error": "On compounds with a large volume per atom in our tests, it missed measured formation enthalpies by 0.06 eV per atom and volumes by 1.7% on average. Its competing phases and elements may have used any of our builds. Put on one zero, their energies agreed within 0.13 meV per atom in nine of ten, but about one magnetic run in fifty ended in another state."}, "notes": ["A learned potential took the relaxation's first steps, and DFT finished it. No distortion of lower symmetry was looked for, except any that an order of spins or orbitals brings, so the crystal may be unstable against one.", "The hull is built from a list of measured and predicted phases of these elements, in the same method. Most of those were relaxed by a learned potential and then loosely by DFT, which in a few left the potential's cell as it was.", "The states at the Fermi level are averaged over about 0.1 eV.", "The formation energy is relative to bcc Ba and grey As.", "Our list of phases has no other structure of this formula, so none was compared.", "The relaxed crystal is itself among the listed phases, one from the Materials Project."], "caution": "Some of these results are doubtful; see the notes after them.", "structure": {"cell": {"a": 9.913}, "sites": [["Ba", "16c", 0.0712, 0.0712, 0.0712], ["As", "12a", 0.375, 0, 0.25]], "relaxed_in": "r²SCAN+rVV10", "before_relaxation": {"source": "a calculated one from the Materials Project", "space_group": "I-43d", "cell": {"a": 10.028}, "sites": [["Ba", "16c", 0.0693, 0.0693, 0.0693], ["As", "12a", 0.375, 0, 0.25]]}}, "values": {"formation_energy_eV_per_atom": -1.325, "energy_above_hull_meV_per_atom": 42, "cohesive_energy_eV_per_atom": 3.91, "band_gap_eV": 0.0, "states_at_fermi_level_per_eV_per_atom": 1.16, "unenhanced_sommerfeld_coefficient_mJ_per_K2_per_mol_of_atoms": 2.74, "density_g_per_cm3": 5.28, "volume_Å3_per_atom": 34.79, "magnetic_order": "ferromagnetic", "kind_of_order_is_decided_in_this_method": false, "net_moment_μB_per_formula_unit": 0.34, "dimensions_of_bonding": 3, "is_polar": false, "nearest_neighbours_Å": {"Ba–As": 3.3}, "neighbours": {"Ba": "6 As (3 at 3.30 and 3 at 3.56 Å) [BaAs₆ octahedron, angles 81 to 107°]", "As": "8 Ba (4 at 3.30 and 4 at 3.56 Å)"}, "shortest_distances_of_other_pairs_Å": {"Ba–Ba": 3.82}, "lowest_mixture_of_other_formulas": [{"formula": "Ba5As4", "space_group": "Cmce", "share_of_atoms": 0.643, "formation_energy_eV_per_atom": -1.375, "structure_is_by_analogy": true}, {"formula": "Ba3As2", "space_group": "I-42d", "share_of_atoms": 0.357, "formation_energy_eV_per_atom": -1.353, "structure_is_by_analogy": true}], "energy_above_that_mixture_meV_per_atom": 42}, "notes_on_the_results": {"notes": ["Its moments are too faint for the states to be ranked, so the kind of order isn't decided.", "Through its 6 As, Ba shares faces with 5 Ba, edges with 6 Ba, and corners with 15 Ba (Ba–As–Ba 131 to 161°).", "DFT often gives a metal weak moments that the real one lacks, so this one's may not be real."]}, "run_times": {"relaxation_and_ground_state": ["The learned potential PET-MAD, first guess at the structure, which DFT may not use (14 atoms): 12 s on 4 vCPUs (Intel Xeon).", "r²SCAN+rVV10 single point, 9 runs: from 13 s (14 atoms, 3×3×3 k-mesh, spin-polarised) to 60 s (28 atoms, 32 k-points, spin-polarised, light settings) on 4 vCPUs, summing to 4.5 min.", "r²SCAN+rVV10 single point (28 atoms, 32 k-points, spin-polarised, light settings): 4 s on one H100 GPU.", "r²SCAN+rVV10 relaxation, 2 runs (14 atoms, 5×5×5 k-mesh, spin-polarised, 5 steps): 5 s each on one H100 GPU.", "r²SCAN+rVV10 single point with band energies, 2 runs (14 atoms, 6×6×6 k-mesh, bands at 29 k-points, spin-polarised): 4 s each on one H100 GPU.", "Together these used 19 vCPU-minutes and 21 s of an H100."]}}